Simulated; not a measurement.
{"formula": "Tl2MgVF6", "space_group": "Fm-3m", "property": "refractive index and optical absorption", "method": {"name": "r²SCAN+U by independent particles, moved to HSE06's gap, without excitons, local fields, phonons or spin–orbit coupling", "program": "dft", "known_error": "We have no test on magnets, and in our tests on 54 other crystals with direct gaps over 1.2 eV, it missed the refractive index measured below the gap by 3% on average."}, "notes": ["In a magnet one shift for all transitions is crude, and those within an ion's own shell, which colour many such crystals, are missing. If p, d or f levels of Tl form a band edge, spin–orbit coupling mixes them, which can brighten a weak or forbidden transition, though not one that parity forbids.", "The onsets share the error of HSE06's gap. In our tests on 44 magnetic insulators of 3d metals, HSE06 missed the measured gap, mostly an edge of absorption, by 0.7 eV on average, and was usually too wide.", "The remaining notes are on the crystal's structure and ground state.", "In our tests on five chlorides and bromides, the gap in r²SCAN with a U was up to 1.5 eV too narrow. We have tested no fluoride, whose gap may be several eV too narrow.", "With spin–orbit coupling a gap in r²SCAN+U is usually too narrow, so it needn't be nearer the real one than the gap without.", "r²SCAN+U can choose the wrong magnetic order, or give one to a crystal that really has none."], "caution": "Some of these results are doubtful; see the notes after them.", "structure": {"cell": {"a": 8.264}, "sites": [["Tl", "8c", 0.25, 0.25, 0.25], ["Mg", "4a", 0, 0, 0], ["V", "4b", 0.5, 0.5, 0.5], ["F", "24e", 0.244, 0, 0]], "relaxed_in": "r²SCAN+U (U = 1 eV on V)", "starting_structure": "a calculated one from the Alexandria database"}, "values": {"refractive_index_at_long_wavelengths": 1.79, "electronic_permittivity": 3.2, "refractive_index_at_589_nm": 1.82, "abbe_number": 33, "onset_of_direct_absorption_at_1_per_μm_eV": 4.11, "onset_above_band_gap_eV": 1.34, "onset_of_direct_absorption_at_10_per_μm_eV": 5.66, "direct_absorption_at_589_nm_per_μm": 0, "efficiency_of_an_ideal_solar_cell_0.5_μm_thick_by_direct_absorption_percent": 1.0}, "ground_state": {"method": "r²SCAN+U", "program": "dft", "energy_above_hull_meV_per_atom": 3, "magnetic_order": "ferromagnetic", "kind_of_order_is_decided_in_this_method": false}, "notes_on_the_results": {"notes": ["Every transition is moved up by 0.87 eV, which makes the least direct gap 2.77 eV, as in HSE06. That is also its band gap.", "The transition across r²SCAN+U's least direct gap, at X, is forbidden or nearly so: its Kane energy 2|p|²/m is under 0.01 eV. The first transition at that point whose mean Kane energy is 1 eV or more lies 2.75 eV higher.", "Direct absorption that is under 1 per μm, but can still matter in a thick piece, begins at the least direct gap of 2.77 eV.", "Up to 10 eV, the mean ε₂, smoothed by 0.1 eV, has peaks of 3.8 at 7.1 eV, 3.4 at 8.2 eV and 5.9 at 9.4 eV.", "Sunlight (AM1.5G) offers 3.4 mA/cm² above the band gap of 2.77 eV, of which a film 500 nm thick on a mirror, with no reflection at its front, absorbs 0.5. With only the radiative loss of a perfect absorber with that gap, a film's efficiency would be 1.0%.", "Spin–orbit coupling, which is left out, narrows the band gap by an estimated 0.22 eV, and may move the onsets by as much. The Abbe number would be lower, with the edge so near to blue light.", "The remaining notes are on the crystal's structure and ground state.", "The magnetic order is undecided, since the lowest states are too close to rank with confidence.", "The gap depends on the order: in r²SCAN+U and on the same k-points, another state, with opposed spins and no net moment, has a gap that is 0.07 eV wider."]}, "run_times": {"this_property": ["HSE06 single point (10 atoms, 4×4×4 k-mesh, spin-polarised): 17 s on 16 vCPUs (Intel Xeon).", "r²SCAN+U single point with independent-particle optics (10 atoms, 8×8×8 k-mesh, 83 bands, k·p interpolation between the k-points, spin-polarised): 79 s on 4 vCPUs (Intel Xeon).", "r²SCAN+U single point with independent-particle optics (10 atoms, 8×8×8 k-mesh, 1 k-point for the optics, 20 empty bands, spin-polarised): 47 s on 4 vCPUs (Intel Xeon).", "Together these used 13 vCPU-minutes."]}}